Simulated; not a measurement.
{"subject": "Segregation of As in place of Si, at charge +1, to the Σ3 (111)[1-10] symmetric tilt boundary of Si (diamond)", "series": ["Guests in place of Si at the Σ3 (111)[1-10] symmetric tilt boundary of Si (diamond), in which the guest or its charge changes", "As in place of Si, at charge +1, at the grain boundaries of Si (diamond), in which the boundary changes"], "method": "Plane-wave PAW r²SCAN, at a cutoff of 390 eV, with no spin–orbit coupling, zero-point energy or entropy. The periodic cell has 180 sites and one guest for every 1.16 nm² of the boundary, 11.5 Å from its images. Its size is fixed, and its second boundary is 15.7 Å away. The learned potential PET-MAD proposed forms at the boundary from 16 starts, and another from 20 more. r²SCAN relaxed 2 of those forms, mostly the likeliest to be lowest, and then 6 distortions of its lowest. The perfect crystal, in a cell of 216 sites, was searched likewise. Throughout, the perfect crystal included, the guest replaces one Si atom. It may prefer another sort of site, which isn't compared here. A guest beside a vacancy wasn't tried, and a large one may lie lower there. Relaxations ran to 0.015 eV/Å, looser than the program's default, on 4 k-points with a Gaussian smearing of 0.01 eV. Each energy is a single point, with a search for lower electronic states, extrapolated to no smearing. The other cells' meshes are about as dense. The other methods are such single points on r²SCAN's lowest structures, scaled to their own volume of Si: HSE06 (300 eV, lengths × 0.999), DD-PBE0 (300 eV, lengths × 1.0024) and PBEsol (300 eV, lengths × 0.9978). DD-PBE0 is the dielectric-dependent hybrid, with 8.5% of exact exchange, from r²SCAN's ε∞ of the crystal. The hybrids' search is the program's lighter one, without its test of stability. The cell's charge is fixed, on a uniform background. No energy or level is corrected for its images, whose effect only partly cancels between sites, and the boundary has no space charge of its own. Levels are one-electron energies, averaged over the k-points and counted from the perfect crystal's valence edge in the same method. Up to four near the gap are listed, if they lie in it or have a fifth of their weight near the guest. Neighbours are an element's atoms up to 1.25 times as far as its nearest. A segregation energy is a form's energy less that of the guest's lowest form in the perfect crystal, so a negative one means that the boundary binds it. For that, the perfect crystal's form was copied to places in the middle of a grain of the same cell and relaxed there, and their mean is the zero. The other methods take one copy, and are corrected by how far that lies from the mean in r²SCAN. Whether the guest would dissolve or precipitate isn't tested.", "known_errors": "In our tests on 11 cases in semiconductors, twice the area moved the lowest segregation energy by 0.02 eV on average (5% of the mean size, and at most 0.15 eV). Harder searches on other potentials found a form over 0.05 eV lower, in the bulk or at the boundary, in none of 20 random cases.", "lab_check": "Too few measurements could be compared to pass or fail our segregation energies in semiconductors. The mean error of r²SCAN was 0.62 eV for 3 enthalpies in polycrystalline Si (52% of their size, with all of ours too weakly bound). The median of three of our higher-energy boundaries stood for a polycrystal.", "clean_boundary": {"method": "r²SCAN", "crystal": "diamond", "sigma": 3, "disorientation_deg": 60.0, "energy_J_m2": 0.018, "excess_volume_A": 0.02, "roomiest_hole_radius_A": 2.52, "roomiest_hole_radius_in_the_bulk_A": 2.36, "repeat_in_coincidence_cells": 1, "found_by": "A search of 1,403 trials on interatomic potentials, ranked by the learned PET-MAD, varied the grains' slide, the boundary's number of atoms and its repeat, at the crystal's composition. r²SCAN relaxed the lowest candidates, and this is the lowest of those that ended soundly, or the simplest that ties with it."}, "gap_of_the_perfect_crystal_eV": {"r²SCAN": 0.77, "HSE06": 1.13, "DD-PBE0": 0.99, "PBEsol": 0.47}, "in_the_perfect_crystal": [{"form": "in place of Si", "r²SCAN": {"site_without_the_guest": {"neighbours": "4 Si at a mean 2.36 Å", "Voronoi_volume_A3": 20.2}, "guest_to_neighbours_A": {"Si": [2.42, 2.42, 2.42, 2.42]}, "guest_Voronoi_volume_A3": 21.5, "largest_move_of_the_host_A": 0.07, "guest_Bader_charge_e": -1.21, "levels": []}}], "in_a_grains_middle": [{"form": "in place of Si", "r²SCAN": {"site_without_the_guest": {"neighbours": "4 Si at a mean 2.36 Å", "Voronoi_volume_A3": 20.2}, "guest_to_neighbours_A": {"Si": [2.42, 2.43, 2.43, 2.43]}, "guest_Voronoi_volume_A3": 21.5, "largest_move_of_the_host_A": 0.07, "guest_Bader_charge_e": -1.2, "levels": [], "copies_from_their_mean_eV": [0.0, 0.0, 0.0, 0.0, 0.0, 0.0]}, "HSE06": {"levels": []}}], "at_the_boundary": [{"form": "in place of Si, 1.2 Å from the plane (the roomiest site)", "such_places_per_nm2": 15.58, "r²SCAN": {"site_without_the_guest": {"neighbours": "4 Si at a mean 2.37 Å", "Voronoi_volume_A3": 20.5}, "guest_to_neighbours_A": {"Si": [2.43, 2.43, 2.43, 2.44]}, "guest_Voronoi_volume_A3": 21.9, "largest_move_of_the_host_A": 0.07, "guest_Bader_charge_e": -1.18, "levels": [], "segregation_energy_eV": -0.02}, "HSE06": {"levels": []}}, {"form": "in place of Si, 2.0 Å from the plane (the tightest site)", "such_places_per_nm2": 15.58, "r²SCAN": {"site_without_the_guest": {"neighbours": "4 Si at a mean 2.36 Å", "Voronoi_volume_A3": 20.0}, "guest_to_neighbours_A": {"Si": [2.42, 2.43, 2.43, 2.43]}, "guest_Voronoi_volume_A3": 21.3, "largest_move_of_the_host_A": 0.07, "guest_Bader_charge_e": -1.2, "levels": [{"eV": 0.71, "filling": 0.0, "share_on_the_guest": 0.04, "share_within_3.2_A": 0.23}], "segregation_energy_eV": 0.01}}], "lowest_form": {"segregation_energy_eV": {"r²SCAN": -0.02, "HSE06": -0.01, "DD-PBE0": -0.02, "PBEsol": -0.02}, "agreement": "In r²SCAN, HSE06, DD-PBE0 and PBEsol the value is within 0.05 eV of zero."}, "structure": {"about": "The lowest form at the boundary, relaxed in r²SCAN, in Å, from the guest outwards. The boundary is normal to z.", "cell": [[11.549, 0.0, 0.0], [5.774, 10.002, 0.0], [0.0, 0.0, 31.471]], "atoms": "As 0.00 0.00 0.00; Si 0.00 -2.29 -0.81; Si 1.98 1.14 -0.81; Si -1.98 1.14 -0.81; Si 0.00 0.00 2.44; Si 1.94 -3.34 0.01; Si 3.86 -0.02 0.01; Si -1.94 -3.34 0.01; Si 1.92 3.35 0.01; Si -3.86 -0.02 0.01; Si -1.92 3.35 0.01; Si -1.92 1.11 -3.17; Si 1.92 1.11 -3.17; Si 0.00 -2.22 -3.17; Si 1.94 1.12 3.17; Si -1.94 1.12 3.17; Si 0.00 -2.24 3.17; Si 3.86 -2.23 -0.80; Si 0.00 4.45 -0.80; Si -3.86 -2.23 -0.80; Si 0.00 2.23 -3.94; Si 1.93 -1.12 -3.94; Si -1.93 -1.12 -3.94; Si 3.86 -0.01 2.38; Si 1.92 3.34 2.38; Si 1.93 -3.34 2.38; Si -1.93 -3.34 2.38; Si -1.92 3.34 2.38; Si -3.86 -0.01 2.38; Si 3.85 -2.22 -3.15; Si 0.00 4.45 -3.15; Si -3.85 -2.22 -3.15; Si 3.85 -2.22 3.18; Si 0.00 4.45 3.18; Si -3.85 -2.22 3.18; Si 5.77 1.12 -0.80; Si 3.86 4.44 -0.80; Si 3.85 2.22 -3.93; Si 0.00 -4.45 -3.93; Si -3.85 2.22 -3.93; Si 1.92 1.11 5.53; Si -1.92 1.11 5.53; Si 0.00 -2.22 5.53; Si 5.77 3.33 0.01; Si -5.77 -3.33 0.01; Si 5.77 1.11 -3.15; Si 3.85 4.45 -3.15; Si 0.00 2.22 -6.30; Si -1.93 -1.11 -6.30; Si 1.92 -1.11 -6.30; Si 5.77 1.11 3.18; Si 3.85 4.44 3.17; Si 0.00 2.22 6.31; Si 1.93 -1.11 6.31; Si -1.93 -1.11 6.31; Si -3.85 -4.45 -3.94; Si -5.78 -1.11 -3.94; Si 5.77 3.33 2.38; Si -5.77 -3.33 2.38; Si 0.00 0.00 -7.08; Si 0.00 4.45 5.53; Si 3.85 -2.22 5.53; Si -3.85 -2.22 5.53; Si 3.85 2.22 -6.29; Si -3.85 2.22 -6.29; Si 0.00 -4.44 -6.29; Si -3.85 2.22 6.31; Si 3.85 2.22 6.31; Si 0.00 -4.45 6.31; Si 1.92 3.33 -7.08; Si 3.85 0.00 -7.08; Si -1.93 -3.33 -7.08; Si 1.92 -3.33 -7.08; Si -1.93 3.33 -7.08; Si -3.85 0.00 -7.08; Si 3.85 4.45 5.53; Si 5.77 1.11 5.53; Si -3.85 -4.45 -6.30; Si -5.77 -1.11 -6.30; Si -5.77 -1.11 6.31; Si -3.85 -4.45 6.32; Si 7.69 4.44 -0.80; Si 0.00 2.22 8.67; Si 1.92 -1.11 8.67; Si -1.92 -1.11 8.67; Si 7.70 4.45 -3.15; Si 7.70 4.44 3.17; Si 0.00 0.00 -9.44; Si 0.00 0.00 9.45; Si 5.77 3.33 -7.07; Si -7.70 -4.45 -3.94; Si -5.77 -3.33 -7.08; Si -3.85 2.22 8.67; Si 3.85 2.22 8.67; Si 0.00 -4.44 8.67; Si 1.92 3.33 -9.44; Si 3.85 0.00 -9.44; Si -1.93 -3.33 -9.44; Si -1.93 3.33 -9.44; Si 1.92 -3.33 -9.44; Si -3.85 0.00 -9.44; Si -1.92 3.33 9.45; Si 1.92 3.33 9.45; Si 3.85 0.00 9.45; Si -3.85 0.00 9.45; Si 1.92 -3.33 9.45; Si -1.93 -3.33 9.45; Si 1.92 1.11 -10.22; Si 0.00 -2.22 -10.22; Si -1.93 1.11 -10.22; Si 7.70 4.45 5.53; Si -5.77 -1.11 8.67; Si -3.85 -4.45 8.67; Si -7.70 -4.45 -6.30; Si -7.70 -4.45 6.31; Si 0.00 4.44 -10.22; Si 3.85 -2.22 -10.22; Si -3.85 -2.22 -10.22; Si 5.77 3.33 -9.43; Si -5.78 -3.33 -9.44; Si 5.77 3.33 9.45; Si -5.77 -3.33 9.45; Si 3.85 4.44 -10.22; Si 5.77 1.11 -10.22; Si 0.00 0.00 11.81; Si -7.70 -4.45 8.67; Si -1.92 3.33 11.81; Si 1.92 3.33 11.81; Si 3.85 0.00 11.81; Si -3.85 0.00 11.81; Si 1.92 -3.33 11.81; Si -1.92 -3.33 11.81; Si 1.92 1.11 -12.58; Si -1.93 1.11 -12.58; Si 0.00 -2.22 -12.58; Si -1.93 1.11 12.59; Si 1.92 1.11 12.59; Si 0.00 -2.22 12.59; Si 0.00 4.44 -12.57; Si 3.85 -2.22 -12.57; Si -3.85 -2.22 -12.57; Si 0.00 4.44 12.59; Si 3.85 -2.22 12.59; Si -3.85 -2.22 12.59; Si 7.70 4.44 -10.22; Si 1.92 -1.11 -13.36; Si 0.00 2.22 -13.36; Si -1.93 -1.11 -13.36; Si 5.77 3.33 11.81; Si -5.77 -3.33 11.81; Si 3.85 4.44 -12.57; Si 5.77 1.11 -12.57; Si 3.85 4.44 12.59; Si 5.77 1.11 12.59; Si 3.85 2.22 -13.36; Si -3.85 2.22 -13.36; Si 0.00 -4.45 -13.36; Si -5.78 -1.11 -13.36; Si -3.85 -4.45 -13.36; Si -1.93 1.11 14.95; Si 1.92 1.11 14.95; Si 0.00 -2.22 14.95; Si 7.70 4.44 -12.57; Si 7.70 4.44 12.59; Si 0.00 4.44 14.95; Si 3.85 -2.22 14.95; Si -3.85 -2.22 14.95; Si 0.00 2.22 15.73; Si 1.92 -1.11 15.73; Si -1.93 -1.11 15.73; Si -7.70 -4.45 -13.36; Si 3.85 4.44 14.95; Si 5.77 1.11 14.95; Si 3.85 2.22 15.73; Si -3.85 2.22 15.73; Si 0.00 -4.45 15.73; Si -3.85 -4.45 15.73; Si -5.78 -1.11 15.73; Si 7.70 4.44 14.95; Si -7.70 -4.45 15.73"}, "run_times": ["relaxations with the learned potential PET-MAD, which propose the guest's sites, 2 runs (180 to 216 atoms): 64 to 69 s each on 16 vCPUs (AMD EPYC).", "r²SCAN relaxation, 21 runs (180 to 216 atoms): 70 to 645 s each on 8 vCPUs (AMD EPYC, AMD EPYC 9755, Intel Xeon).", "drawing starts for a learned potential, 2 runs (180 to 216 atoms): 2 to 3 s each on 4 vCPUs (AMD EPYC).", "relaxations with a learned potential, and not DFT, 2 runs (180 to 216 atoms): 2 s each on one shared H100.", "r²SCAN single point, with a search for lower electronic states, in the DFT code, 2 runs (216 atoms): 13 to 22 s each on one H200.", "r²SCAN single point, with a search for lower electronic states, in the DFT code, 9 runs (180 atoms): 454 to 1,466 s each on 8 vCPUs (AMD EPYC, AMD EPYC 9755, Intel Xeon).", "r²SCAN band edges of the perfect crystal (2 atoms): 3 s on 16 vCPUs (AMD EPYC).", "HSE06 stresses of the perfect crystal, for its lattice, in the DFT code (2 atoms): 7 s on 16 vCPUs (AMD EPYC).", "HSE06 single point, with a search for lower electronic states, in the DFT code, 3 runs (180 atoms): 22 to 23 s each on one H100.", "HSE06 band edges of the perfect crystal (2 atoms): 5 s on 16 vCPUs (AMD EPYC).", "r²SCAN electronic permittivity of the perfect crystal (2 atoms): 3 s on 16 vCPUs (AMD EPYC).", "DD-PBE0 stresses of the perfect crystal, for its lattice, in the DFT code (2 atoms): 12 s on 16 vCPUs (AMD EPYC).", "DD-PBE0 single point, with a search for lower electronic states, in the DFT code, 3 runs (180 atoms): 22 to 24 s each on one H100.", "DD-PBE0 band edges of the perfect crystal (2 atoms): 5 s on 16 vCPUs (AMD EPYC).", "PBEsol stresses of the perfect crystal, for its lattice, in the DFT code (2 atoms): 3 s on 16 vCPUs (AMD EPYC).", "PBEsol single point, with a search for lower electronic states, in the DFT code, 3 runs (180 atoms): 267 to 439 s each on 8 vCPUs (AMD EPYC 9755, Intel Xeon).", "PBEsol band edges of the perfect crystal (2 atoms): 3 s on 16 vCPUs (AMD EPYC)."]}